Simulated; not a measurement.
{"formula": "Pd3Au2B", "space_group": "Immm", "property": "optical response and colour of a metal", "method": {"name": "r²SCAN", "program": "dft", "known_error": "In our tests on 21 metals, its reflectance near 633 nm missed the measured one by 4 percentage points in the median, but by 19 to 28 in copper, TiN and AuAl₂, and in an earlier test by 38 in VN."}, "notes": ["The spectrum is that of independent particles, without local fields or spin–orbit coupling. The free electrons' damping isn't calculated, but taken as 0.1 eV. The transitions between bands are smeared by 0.1 eV, and their lifetimes, which would smooth peaks and dips, are left out.", "A reflectance is a flat surface's at normal incidence, and the colour is that of its mirror reflection in daylight. They and ε are means over polarisations. The film is free-standing and has that mean ε, and the sunlight is AM1.5G. The sphere is far smaller than the wavelength, and a value for a range is a mean over photon energy.", "r²SCAN puts the filled d bands of Au too high, so any transitions from them begin too low, in a true metal by some tenths of an eV.", "The lowest plasmon is taken as the first energy at which ε₁ rises through zero with an ε₂ under 2, or under 5 if that zero is sharp. The strongest peak of energy loss can lie far higher. Over 8 eV ε₁ often grazes zero, so the plasmon can be many eV wide, and another zero could have counted. Its energy hasn't been tested against measurement."], "values": {"unscreened_plasma_energy_of_free_electrons_eV": 5.71, "least_unscreened_plasma_energy_over_polarisations_eV": 5.43, "polarisation_of_plasmon_and_onset": "none, as they are those of the mean ε", "lowest_plasmon_eV": 23.09, "interband_onset_eV": null, "reflectance_percent": {"450 nm": 47, "550 nm": 52, "633 nm": 57, "650 nm": 58}, "permittivity_at_633_nm": {"ε1": -5.5, "ε2": 14}, "interband_ε2": {"0.5 eV": 51, "0.75 eV": 53, "1 eV": 30, "1.25 eV": 21, "1.5 eV": 15, "2 eV": 13, "3 eV": 11, "5 eV": 5.4}, "plasmonic_quality_−ε1/ε2_at_633_nm": 0.4, "colour_CIELAB": {"L*": 77, "a*": 2, "b*": 5, "C*": 6}, "sunlight_absorbed_by_an_opaque_piece_percent": 36, "daylight_through_a_10_nm_film_percent": 33, "width_of_hyperbolic_range_eV": 0.0, "absorption_of_a_small_sphere_in_water_um2_per_um3": {"400 to 700 nm": 22, "700 to 1350 nm": 5.7}, "mean_interband_ε2_from_800_to_2500_nm": 34}, "structure": {"cell": {"a": 2.957, "b": 4.215, "c": 14.227}, "sites": [["Pd", "2a", 0, 0, 0], ["Pd", "4i", 0, 0, 0.3974], ["Au", "4i", 0, 0, 0.2], ["B", "2d", 0.5, 0, 0.5]], "relaxed_in": "r²SCAN", "starting_structure": "a calculated one from the Alexandria database"}, "ground_state": {"method": "r²SCAN", "program": "dft", "energy_above_hull_meV_per_atom": 23, "magnetic_order": "none"}, "notes_on_the_results": {"notes": ["The free electrons' plasma energy is 5.71 eV (5.9 along a, 5.7 along b and 5.4 along c). The mean ε₁ first rises through zero at 4.80 eV, but with an ε₂ of 5.6 that is too damped to count as a plasmon. The lowest zero that is sharp, or has little loss, is the plasmon at 23.09 eV.", "Up to 8 eV, the mean ε₂ of the transitions between bands has a local peak of 54 at 0.6 eV. It is already over 1 at 0.3 eV, the lowest energy that is looked at, so no onset is given. A clear window, in which it stays under 1 just above the plasmon, is looked for only where the plasmon lies under 5 eV.", "At 633 nm, depending on the polarisation, it reflects 55% along a, 55% along b and 62% along c, a contrast of 8 points by the unrounded values.", "The absorption of a small sphere of it in water has no strong, clear peak between 0.5 and 5 eV, but rises to 63 μm² per μm³ by 5 eV. The sphere's plasmon needs ε₁ near −3.5 and a small ε₂.", "From 6.42 eV to 8 eV, the highest that is looked at, ε₁ is negative for one polarisation and positive for another, and that is the widest of several such stretches. But to count as hyperbolic it has to be larger in size than ε₂ in both, and no such range is 0.05 eV wide. Within that stretch it comes nearest at 7.68 eV, where ε is −0.65 + 3.9i along a, −0.60 + 3.6i along b and 0.65 + 5.2i along c."]}, "run_times": {"this_property": ["r²SCAN single point with independent-particle optics (6 atoms, 675 k-points, 93 bands, k·p interpolation between the k-points): 97 s on 4 vCPUs (AMD EPYC)."]}}